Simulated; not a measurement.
{"defect": "Ga in place of Si", "place": "4.0 Å into the amorphous Si₃N₄ from interface 1, the metal face, (0001), of Al₀.₂₅Ga₀.₇₅N under Si₃N₄", "stack": "Si₃N₄ on the polar faces of Al₀.₂₅Ga₀.₇₅N", "series": ["Ga on the Si site of amorphous Si₃N₄ in a stack of Si₃N₄ on the polar faces of Al₀.₂₅Ga₀.₇₅N, by its depth at interface 1, the metal face, (0001), of Al₀.₂₅Ga₀.₇₅N under Si₃N₄"], "model": "The clean cell has 292 atoms and is 11.5 × 11.5 Å in the plane. It repeats 12 Å of Al₀.₂₅Ga₀.₇₅N and 11 Å of amorphous Si₃N₄, with no vacuum. In the plane the Al₀.₂₅Ga₀.₇₅N has r²SCAN's lattice constant of GaN (a = 3.184 Å). About a quarter of each plane's cations are Al, at random, but its band edges are an ordered alloy's. The film is one small network of about 3.0 g/cm³, which stands in for the glass. 10% of its atoms are H, which its band edges and permittivity leave out. Interface 1 has ten Ga–N and three Al–N bonds to the film. Interface 2 has seven N–Si bonds to the film, with three threefold N atoms left unbonded to it. Both faces' bonding was chosen by counting electrons, to fill every bond and to offset the crystal's polarisation. In r²SCAN the highest filled level, which lies mostly on N in the film, is 0.5 eV over the channel's valence edge. The cell has one twofold N atom, five fourfold N atoms and one fivefold Si atom. The cell has the bonds of a model of Si₃N₄ on the polar faces of GaN. That is one of 48 networks that were annealed by switching bonds under a model of springs, with 21 H atoms on chosen sorts of site. The learned potential PET-MAD relaxed the lowest, and r²SCAN chose among eight for a low energy, a clean gap, a small field in the channel and a usual density. The cell was aged until 47 anneals and pushes with PET-MAD proposed nothing that r²SCAN put 0.01 eV lower. r²SCAN then relaxed its atoms and its period. A real interface has many local structures, and this is only one.", "method": "Plane-wave PAW DFT in our DFT code, with waves that fade out about a cutoff of 510 eV and end at 561, the one k-point (¼, ¼, ¼) and 0.01 eV of Gaussian smearing. The meta-GGA r²SCAN and the screened hybrid HSE06 each relaxed all the atoms, at a fixed lattice. The learned potential PET-MAD, which knows no charge, relaxed 48 starts near this site and proposed 11 forms. Rough neutral single points, and then the relaxed states' orbitals, suggested which charges could be stable with the Fermi level between about 0.3 and 5.0 eV on HSE06's scale below. No charge past ±4 was tried, nor past ±2 in a cell that differs from the clean one only by an O atom or an added H. r²SCAN relaxed the likeliest forms, and some that were built by rule, with the charge +1, 0 or −1. In each charge that it held, it also relaxed any new form among the lowest two that another learned potential found from those forms and 32 or more distortions. That search had two rounds, whose starts and forms are counted together, repeats included. The second had more and other distortions, and handed up to twice as many forms to r²SCAN. HSE06 relaxed the lowest of them and further starts, with the charge +1, 0 or −1. Each charge's lowest state was then solved again, in every functional, with a free spin and a search for lower electronic states. A charge counts only if it stays at the defect. Its periodic images are removed by this study's own solution of Komsa and Pasquarello's model, with a Gaussian charge and a fitted dipole between layers of calculated permittivity, lined up at the far atoms. As a check, HSE06 relaxed each state again in a cell of twice the area, without that search. A layer's band edges are calculated apart, in the same functional on a k-mesh, and lined up by the potential at its inner atoms. They are the bulk material's, and lack a thin layer's confinement, though a monolayer's are those of the lone sheet. A crystal's have r²SCAN's shift from spin–orbit coupling, which nothing else has, and a glass's lie in the tails of its bands. No energy has vibrations or temperature.", "known_errors": "Against 10 measured levels of dangling bonds at Si and SiC under SiO₂, HSE06 was 0.58 eV off on average (28% of the gap). That failed our check, as it did no better between like cases than predicting no change. On Si its +1/0 levels were on average 0.31 eV too low (28%), and its 0/−1 levels 0.13 eV too high (12%). On SiC those of a C adatom over a second-layer C, which may not be the measured centre, were 2.01 eV too high (62%). On the hollow site, which was tried afterwards, its +1/0 level was 0.43 eV too low (13%), and its 0/−1 level 0.92 eV too high (28%). Against 46 measured levels of main-group defects in bulk crystals, placed in the middle of such stacks' channels, HSE06 gave a value for 43, and was 0.13 eV off on average (7% of the gap). That missed our marks, but beat predicting no change between like cases. Against 24 measured levels of transition metals placed likewise, HSE06 was 0.18 eV off on average (13% of the gap). That passed our check. Against 9 measured levels in insulators, which are less surely assigned, HSE06 gave a value for 7, and was 0.54 eV off on average (8% of the insulator's calculated gap), mostly too low. That missed our marks, but beat predicting no change between like cases. Against 36 measured valence offsets at insulators, HSE06 was 0.73 eV off on average (36% of their size), mostly too low. That missed our marks, but beat predicting no change between like cases. HSE06's isotropic hyperfine couplings were a median of 22% from 9 measured ones. That missed our marks, but beat predicting no change between like cases. This stack's HSE06 barrier for holes from Al₀.₂₅Ga₀.₇₅N into amorphous Si₃N₄, at its (0001) face, is 0.83 eV (19% of the latter layer's calculated gap) under one laboratory's measurement. This stack's HSE06 barrier for electrons from Al₀.₂₅Ga₀.₇₅N into amorphous Si₃N₄, at its (0001) face, is 0.70 eV (94%) over one laboratory's measurement. At the nitride's K centre (a dangling bond on Si with three N behind it), HSE06 had the neutral's spin on that Si, as measured, at 6 of 6 sites, and the measured negative U at 2 of 6 sites (with no value at 1). The mean of its two levels was 1.22 eV too low (27% of the gap). This is no independent check. A 4×4 k-mesh moved r²SCAN's formation energies of seven defects by up to 0.03 eV (about 1%) in a stack on Si that is 12 Å wide, and a Si vacancy's by 0.18 eV (about 5%) in one of 11 Å. The search for forms had one round unless the method says two, and it can miss a lower one, above all in a glass. After one round, a harder search put some charge over 0.1 eV lower in r²SCAN in 18 of 70 random defects, by 0.55 eV on average (19% of those formation energies) and up to 1.3. After two, a third round did so in 8 of 50 others, by 0.47 eV on average (23% of those formation energies) and up to 1.0. A state with fewer than two unpaired electrons had our DFT code's light search for lower electronic states, and its standard one lowered none of 180 such states. In 139 defects, VASP's r²SCAN levels on the same structures differed by 0.02 eV on average (0.8% of the first layer's HSE06 gap).", "notes": ["In HSE06's charge +1 the defect's rebonding has left Si222 short of a bond, about 5 Å away and 2.8 Å into the amorphous Si₃N₄ from interface 2, the N face, (000-1), of Al₀.₂₅Ga₀.₇₅N under Si₃N₄. A carrier on such an atom counts as staying at the defect, but the place given and the model of the images don't follow it there. ", "In HSE06's charge +1 the stack's own anions have bonded to each other (N238–N289), which takes two holes. A level that makes such a bond may be the stack's own, and the search reaches it beside only some defects.", "A level within about 1 eV of an edge of amorphous Si₃N₄ may be that of a carrier which the glass traps by itself, beside the defect.", "In HSE06 the valence band of amorphous Si₃N₄ reaches into the gap of Al₀.₂₅Ga₀.₇₅N, to 0.58 eV, so a level or a Fermi level under that lies in that band."], "conventions": "Edges, levels and orbitals count from each functional's own valence edge of Al₀.₂₅Ga₀.₇₅N, where that layer comes nearest to the defect. A formation energy has the Fermi level there, and exchanges atoms with α-Ga and Si. A solid element has its r²SCAN structure, a dense k-mesh, and no spin unless it's Cr, Mn, Fe, Co or Ni. A hybrid's energy for a metal is a doubtful zero, as the program often warned there of an unstable state, and its search lowered Co and Ni by 0.1 to 0.3 eV an atom. Atoms keep their numbers in the clean stack. The near atoms' places count from the defect's centre, with z across the layers. Each is at its periodic image nearest that, so a bond may cross the cell's edge. An IAO charge is an atom's charge in our DFT code's intrinsic atomic orbitals. A distortion includes any shift of whole layers against each other, which so small a cell can exaggerate.", "the_site_in_the_clean_stack_in_HSE06": {"atoms": [{"atom": "Si202", "bonds_angstrom": ["N 1.708", "N 1.725", "N 1.726", "N 1.726"], "bond_angles_degrees": [101.5, 102.0, 108.3, 111.0, 112.8, 121.0], "iao_charge": 1.49}]}, "band_edges_eV": {"HSE06": {"Al₀.₂₅Ga₀.₇₅N": {"valence": 0.0, "conduction": 3.72}, "amorphous Si₃N₄": {"valence": 0.58, "conduction": 5.02}}, "HISS": {"Al₀.₂₅Ga₀.₇₅N": {"valence": 0.0, "conduction": 4.6}, "amorphous Si₃N₄": {"valence": 0.52, "conduction": 5.79}}, "TASK": {"Al₀.₂₅Ga₀.₇₅N": {"valence": 0.0, "conduction": 3.68}, "amorphous Si₃N₄": {"valence": 0.65, "conduction": 5.16}}, "r²SCAN": {"Al₀.₂₅Ga₀.₇₅N": {"valence": 0.0, "conduction": 2.9}, "amorphous Si₃N₄": {"valence": 0.65, "conduction": 4.21}}, "G₀W₀ from HSE06, in the bulk crystal, on HSE06's scale, with no like correction to the defect's levels": {"known_error": "G₀W₀'s edges aren't shown to be better than the hybrids'. It has no vertex terms or vibrations, its gap of Si is 1.41 eV, or 26% over the 1.12 measured at room temperature, and a start from r²SCAN made seven crystals' gaps 6 to 15% narrower.", "Al₀.₂₅Ga₀.₇₅N": {"valence": -0.83, "conduction": 3.66}}}, "lowest held charges as the Fermi level rises through the gap of Al₀.₂₅Ga₀.₇₅N": {"HSE06": ["+1", "−1"], "HISS": ["+1", "−1"], "TASK": ["+1", "0", "−1"], "r²SCAN": ["+1", "−1"]}, "charge_transition_levels": [{"charges": "+1/0", "eV": {"HSE06": 1.0, "HISS": 1.51, "TASK": 0.01}, "against Al₀.₂₅Ga₀.₇₅N": {"in the gap": ["HSE06", "HISS", "TASK"]}, "in_HSE06": {"both_charges_can_be_the_lowest": false, "mass_weighted_distortion_angstrom_root_u": 10.7, "note": "The two charges differ in their bonds, so the distortion and any relaxation energy include that rebonding, which may have a barrier.", "from the edges of Al₀.₂₅Ga₀.₇₅N, eV": {"over_valence": 1.0, "under_conduction": 2.73}, "from the edges of amorphous Si₃N₄, eV": {"over_valence": 0.42, "under_conduction": 4.02}, "eV in a cell of twice the area": 1.05}}, {"charges": "+1/−1", "eV": {"HSE06": 0.99, "HISS": 1.38, "TASK": 0.28, "r²SCAN": 0.38}, "against Al₀.₂₅Ga₀.₇₅N": {"in the gap": ["HSE06", "HISS", "TASK", "r²SCAN"]}, "in_HSE06": {"both_charges_can_be_the_lowest": true, "mass_weighted_distortion_angstrom_root_u": 10.9, "note": "The two charges differ in their bonds, so the distortion and any relaxation energy include that rebonding, which may have a barrier.", "from the edges of Al₀.₂₅Ga₀.₇₅N, eV": {"over_valence": 0.99, "under_conduction": 2.73}, "from the edges of amorphous Si₃N₄, eV": {"over_valence": 0.41, "under_conduction": 4.03}, "eV in a cell of twice the area": 1.02}}, {"charges": "0/−1", "eV": {"HSE06": 0.99, "HISS": 1.24, "TASK": 0.55}, "against Al₀.₂₅Ga₀.₇₅N": {"in the gap": ["HSE06", "HISS", "TASK"]}, "in_HSE06": {"both_charges_can_be_the_lowest": false, "mass_weighted_distortion_angstrom_root_u": 1.7, "from the edges of Al₀.₂₅Ga₀.₇₅N, eV": {"over_valence": 0.99, "under_conduction": 2.74}, "from the edges of amorphous Si₃N₄, eV": {"over_valence": 0.41, "under_conduction": 4.03}, "at the fixed atoms of charge 0": {"vertical_level_eV": 1.8, "relaxation_energy_eV": 0.81}, "eV in a cell of twice the area": 0.98}}], "U = E(q+1) + E(q−1) − 2E(q), in eV, by q": {"0": {"HSE06": -0.01, "HISS": -0.26, "TASK": 0.55}}, "charge_states": [{"charge": "+1", "formation_energy_eV": {"HSE06": 3.12, "HISS": 2.76, "r²SCAN": 3.77}, "in_HSE06": {"net_spin_moment_mu_B": 0, "atoms": [{"atom": "Ga293", "bonds_angstrom": {"N262": 1.842, "N247": 1.845, "N284": 1.872, "N289": 1.927}, "bond_angles_degrees": [90.0, 92.6, 108.1, 110.1, 114.7, 137.8], "iao_charge": 0.9}, {"atom": "Si217", "bonds_angstrom": {"N267": 1.702, "N268": 1.763, "N241": 1.839, "N270": 1.876}, "bond_angles_degrees": [82.7, 108.7, 108.8, 111.9, 118.1, 125.0], "iao_charge": 1.43, "iao_charge_in_the_clean_stack": 1.45}, {"atom": "N289", "bonds_angstrom": {"N238": 1.492, "Si215": 1.67, "Ga293": 1.927}, "bond_angles_degrees": [99.5, 123.5, 136.5], "iao_charge": -0.74, "iao_charge_in_the_clean_stack": -1.11}, {"atom": "Si222", "bonds_angstrom": {"N271": 1.708, "N256": 1.747, "N263": 1.759, "N237": 1.896}, "bond_angles_degrees": [80.8, 89.5, 91.8, 119.6, 134.2, 143.3], "iao_charge": 1.45, "iao_charge_in_the_clean_stack": 1.43}, {"atom": "N268", "bonds_angstrom": {"Si220": 1.702, "Si223": 1.762, "Si217": 1.763}, "bond_angles_degrees": [88.7, 115.1, 154.4], "iao_charge": -1.11, "iao_charge_in_the_clean_stack": -1.09}], "new_bonds_angstrom": {"Si217–N268": 1.76, "N238–N289": 1.49, "N247–Ga293": 1.85, "N262–Ga293": 1.84, "N284–Ga293": 1.87, "N289–Ga293": 1.93}, "broken_bonds_angstrom": {"Si217–N289": 4.1, "Si222–N268": 3.31}, "largest_move_of_a_host_atom_angstrom": {"within 5 Å": 1.44, "beyond": 0.92}, "included_correction_for_periodic_images_eV": 0.08, "near_atoms_angstrom": {"Ga293": [0.01, 0.03, -0.08], "N247": [-0.07, 0.36, 1.73], "N262": [1.45, -0.99, -0.61], "N284": [-1.58, -0.81, -0.59], "N289": [0.01, 1.04, -1.72], "N238": [-0.11, -0.08, -2.7], "H166": [-0.26, -2.4, 1.33], "Si213": [-2.8, -0.48, 0.46], "Si198": [1.38, -1.15, -2.29], "Si225": [2.76, -0.99, 0.41], "Si200": [-1.74, -0.87, -2.24], "Si228": [0.19, 1.9, 2.46], "Si212": [-0.61, -0.37, 3.21], "Si215": [-0.08, 2.65, -2.15], "N267": [-3.0, 1.08, 1.22], "Si165": [0.86, -2.49, 2.29], "N270": [-0.63, 3.15, 1.64], "Si217": [-2.39, 2.67, 1.19], "N237": [-0.66, 1.29, 3.88], "N271": [-2.19, -0.74, 3.87], "N241": [-2.95, 3.49, -0.35], "N268": [-2.75, 3.44, 2.73], "Si222": [-2.32, 0.78, 4.64], "Si223": [-1.42, 4.56, 2.44], "N263": [-1.57, 1.5, 6.06], "N256": [-3.9, 1.37, 5.1], "Si220": [-3.75, 3.84, 4.05]}}, "change of HSE06's formation energy in a cell of twice the area, eV": -0.05}, {"charge": "0", "formation_energy_eV": {"HSE06": 4.12, "HISS": 4.26}, "in_HSE06": {"net_spin_moment_mu_B": 1, "atoms": [{"atom": "Ga293", "bonds_angstrom": {"N262": 1.81, "N247": 1.828, "N284": 1.861, "N289": 1.956}, "bond_angles_degrees": [91.1, 99.7, 111.1, 115.3, 115.4, 122.0], "iao_charge": 0.89}, {"atom": "N289", "bonds_angstrom": {"Si215": 1.721, "Si217": 1.79, "Ga293": 1.956}, "bond_angles_degrees": [112.2, 115.7, 132.0], "iao_charge": -0.78, "iao_charge_in_the_clean_stack": -1.11}], "new_bonds_angstrom": {"N247–Ga293": 1.83, "N262–Ga293": 1.81, "N284–Ga293": 1.86, "N289–Ga293": 1.96}, "largest_move_of_a_host_atom_angstrom": {"within 5 Å": 0.2, "beyond": 0.12}, "hirshfeld_spins": {"N289": 0.55, "N284": 0.11}, "hyperfine_couplings_MHz": [{"atom": "N289", "isotope": "N-14", "isotropic": 25.2, "principal_values": [-7.4, -6.9, 89.8]}, {"atom": "Ga293", "isotope": "Ga-69", "isotropic": -76.6, "principal_values": [-79.5, -76.3, -74.1]}, {"atom": "Si215", "isotope": "Si-29", "isotropic": 30.5, "principal_values": [29.1, 30.0, 32.5]}, {"atom": "N270", "isotope": "N-14", "isotropic": 13.1, "principal_values": [8.9, 9.0, 21.4]}], "localised_orbitals": [{"eV": 1.48, "spin": "down", "filling": 0.0, "share_on_the_near_atoms": 0.72, "largest_shares": {"N289": 0.52, "N284": 0.11}}], "included_correction_for_periodic_images_eV": 0.0, "near_atoms_angstrom": {"Ga293": [0.0, 0.0, 0.0], "N262": [1.49, -0.77, -0.69], "N247": [0.03, 0.27, 1.81], "N284": [-1.54, -0.8, -0.66], "N289": [-0.62, 1.76, -0.58], "H166": [-0.28, -2.41, 1.38], "Si213": [-2.79, -0.54, 0.38], "N238": [-0.12, -0.2, -2.9], "Si198": [1.32, -1.1, -2.36], "Si225": [2.76, -0.95, 0.39], "Si200": [-1.64, -0.86, -2.35], "Si228": [0.25, 1.86, 2.44], "Si217": [-1.94, 2.39, 0.45], "N267": [-2.92, 1.1, 1.04], "Si215": [-0.18, 2.75, -1.92], "Si212": [-0.59, -0.35, 3.3], "Si165": [0.85, -2.46, 2.33]}}, "change of HSE06's formation energy in a cell of twice the area, eV": 0.0}, {"charge": "−1", "formation_energy_eV": {"HSE06": 5.11, "HISS": 5.51, "r²SCAN": 4.53}, "in_HSE06": {"net_spin_moment_mu_B": 0, "atoms": [{"atom": "Ga293", "bonds_angstrom": {"N262": 1.831, "N247": 1.859, "N289": 1.878, "N284": 1.88}, "bond_angles_degrees": [97.8, 101.3, 108.0, 111.5, 113.8, 124.0], "iao_charge": 0.88}], "new_bonds_angstrom": {"N247–Ga293": 1.86, "N262–Ga293": 1.83, "N284–Ga293": 1.88, "N289–Ga293": 1.88}, "largest_move_of_a_host_atom_angstrom": {"within 5 Å": 0.2, "beyond": 0.08}, "included_correction_for_periodic_images_eV": 0.12, "near_atoms_angstrom": {"Ga293": [-0.04, 0.05, -0.06], "N262": [1.47, -0.78, -0.69], "N247": [0.03, 0.28, 1.79], "N284": [-1.53, -0.92, -0.65], "N289": [-0.61, 1.76, -0.61], "H166": [-0.29, -2.41, 1.38], "Si213": [-2.76, -0.55, 0.37], "Si198": [1.31, -1.11, -2.36], "Si225": [2.74, -0.94, 0.38], "N238": [-0.12, -0.25, -2.91], "Si200": [-1.63, -0.89, -2.32], "Si217": [-1.85, 2.38, 0.41], "Si228": [0.25, 1.86, 2.42], "N267": [-2.88, 1.1, 1.02], "Si215": [-0.18, 2.75, -1.86], "Si212": [-0.59, -0.34, 3.28], "Si165": [0.84, -2.46, 2.33]}}, "change of HSE06's formation energy in a cell of twice the area, eV": 0.0}], "to_add_to_HSE06's_formation_energies_eV": {"with Si from amorphous Si₃N₄ that is in equilibrium with the element N": -2.1}, "charges_tried_and_not_held": {"r²SCAN": {"0": "a hole lay in the stack's own filled states, wholly or in part"}}, "agreement_of_the_functionals": {"formation_energies_of_one_sign": "3 of 3"}, "run_times": ["r²SCAN relaxation in our DFT code (292 atoms): 58 s on 16 vCPUs (AMD EPYC).", "search of the defect's forms with the learned potential PET-MAD, 2 runs (292 atoms): 231 to 521 s each on 16 vCPUs (AMD EPYC).", "r²SCAN single point with a search for lower states in our DFT code (292 atoms): 137 s on 16 vCPUs (AMD EPYC).", "r²SCAN rough single points on the proposed forms in our DFT code, 4 runs (292 atoms): 29 to 164 s each on 16 vCPUs (AMD EPYC, AMD EPYC 9755, Intel Xeon 6975P-C).", "r²SCAN relaxation in our DFT code, 13 runs (292 atoms): 12 to 43 s each on one H100.", "relaxations with a learned potential, and not DFT, 3 runs (292 atoms): 9 to 15 s each on one shared H100.", "r²SCAN single point with a search for lower states in our DFT code, 2 runs (292 atoms): 12 to 13 s each on one H100.", "HSE06 relaxation in our DFT code (292 atoms): 342 s on 16 vCPUs (AMD EPYC).", "HSE06 single point with a search for lower states in our DFT code (292 atoms): 37 s on one H200.", "HSE06 relaxation in our DFT code, 9 runs (292 to 584 atoms): 17 to 105 s each on one H100.", "HSE06 single point with a search for lower states in our DFT code, 4 runs (292 atoms): 36 to 47 s each on one H100.", "HISS single point with a search for lower states in our DFT code, 3 runs (292 atoms): 51 to 58 s each on one H100.", "HISS single point with a search for lower states in our DFT code (292 atoms): 59 s on one H200.", "TASK single point with a search for lower states in our DFT code, 3 runs (292 atoms): 12 to 18 s each on one H100.", "TASK single point with a search for lower states in our DFT code (292 atoms): 134 s on 16 vCPUs (AMD EPYC).", "HSE06 relaxation in our DFT code (584 atoms): 32 s on one H200."]}